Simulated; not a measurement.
{"formula": "Na2Ti6O13", "space_group": "C2/m", "property": "the band gap in LAK, TASK, mTASK or HLE17, semilocal stand-ins for a hybrid", "method": {"name": "a meta-GGA made for gaps, starting from the crystal as relaxed in r²SCAN", "program": "VASP 6.6.1", "settings": {"functional": "TASK"}, "run_in": "TASK", "in_general": "Each meta-GGA is self-consistent on the ground state's structure and magnetic order, without spin–orbit coupling. Against measured gaps, our mean signed errors for s–p semiconductors and for insulators over 4.5 eV were: TASK +0.1 and −0.5 eV, mTASK +0.4 and +0.5, LAK −0.2 and −2.4, HLE17 −0.3 and −1.7, and r²SCAN −0.6 and −2.5. All were low for oxides with empty d shells, and TASK averaged −0.7 in oxides and fluorides. VASP gives the levels, and our own scripts find the band edges. Any check in GPAW calls Libxc through a wrapper of our own for LAK and HLE17, and makes some of its PAW files afresh."}, "values": {"band_gap_in_TASK_in_eV": 3.86, "excess_of_the_least_direct_gap_over_the_band_gap_in_TASK_in_eV": 0.01}, "structure": {"cell": {"a": 15.103, "b": 3.727, "c": 9.204, "beta": 98.97}, "sites": [["Na", "4i", 0.4618, 0, 0.2667], ["Ti", "4i", 0.1148, 0, 0.0956], ["Ti", "4i", 0.1655, 0, 0.4356], ["Ti", "4i", 0.227, 0, 0.7696], ["O", "2a", 0, 0, 0], ["O", "4i", 0.0699, 0, 0.2917], ["O", "4i", 0.1262, 0, 0.6141], ["O", "4i", 0.1625, 0, 0.9127], ["O", "4i", 0.2407, 0, 0.2464], ["O", "4i", 0.2974, 0, 0.571], ["O", "4i", 0.3557, 0, 0.8819]], "relaxed_in": "r²SCAN", "starting_structure": "a measured one from the Crystallography Open Database"}, "notes_on_the_results": {"notes": ["Band gap in TASK, by VASP, on the structure that r²SCAN gave: 3.86 eV, indirect, from a point near k = (0.38, 0.42, −0.2) to a point near k = (0.9, 0.33, 0.07). The least direct gap is 3.88 eV, at a point near k = (0.57, 0.44, −0.27). Here k is in the reciprocal axes of the conventional cell.", "Band gap in r²SCAN itself, by our DFT code in the ground state: 3.46 eV, direct, at a point near k = (1, 0.34, 0)."]}, "run_times": {"this_calculation": ["VASP, TASK ground state and band-edge search (21 atoms, 48 k-points): 12 min on 16 vCPUs (Intel Xeon)."]}}